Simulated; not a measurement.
{"formula": "LaPtAu", "space_group": "Pmma", "property": "relaxed structure and formation energy", "method": {"name": "r²SCAN", "program": "our DFT code", "known_error": "On alloys and other crystals with few anions or none in our tests, it missed measured formation enthalpies by 0.05 eV per atom and volumes by 1.5% on average. Its competing phases and elements may have used any of our builds. Put on one zero, their energies agreed within 0.13 meV per atom in nine of ten, but about one magnetic run in fifty ended in another state."}, "notes": ["A learned potential took the relaxation's first steps, and DFT finished it. No distortion of lower symmetry was looked for, except any that an order of spins or orbitals brings, so the crystal may be unstable against one.", "The values with spin–orbit coupling rest on a further run, with no atom moved. All the others leave it out. In our tests on six compounds, our DFT code and VASP differed by 0.01 eV per atom on average in the coupling's effect on the formation energy.", "The hull is built from a list of measured and predicted phases of these elements, in the same method. Most of those were relaxed by a learned potential and then loosely by DFT, which in a few left the potential's cell as it was.", "In our tests the cohesive energies of 22 transition metals missed by 0.4 eV per atom on average, and a compound carries its elements' errors in proportion.", "The states at the Fermi level are averaged over about 0.1 eV.", "A label such as La1 counts that element's sites, in the structure's order.", "The formation energy is relative to double hcp La, fcc Pt and fcc Au."], "values": {"formation_energy_eV_per_atom": -1.018, "energy_above_hull_meV_per_atom": 23, "cohesive_energy_eV_per_atom": 5.36, "band_gap_eV": 0.0, "states_at_fermi_level_per_eV_per_atom": 0.4, "unenhanced_sommerfeld_coefficient_mJ_per_K2_per_mol_of_atoms": 0.94, "density_g_per_cm3": 12.9, "volume_Å3_per_atom": 22.79, "magnetic_order": "none", "formation_energy_with_spin_orbit_eV_per_atom": -0.99, "band_gap_with_spin_orbit_eV": 0.0, "states_at_fermi_level_with_spin_orbit_per_eV_per_atom": 0.42, "dimensions_of_bonding": 3, "is_polar": false, "nearest_neighbours_Å": {"Pt–Pt": 2.73, "Pt–Au": 2.83, "La–Pt": 2.94}, "neighbours": {"La1": "5 Pt (1 at 2.94 and 4 at 3.01 Å), 6 Au (4 at 3.36 and 2 at 3.43 Å) and 2 La at 3.95 Å", "La2": "5 Pt (1 at 3.00, 2 at 3.12 and 2 at 3.19 Å), 6 Au (2 at 3.23, 2 at 3.31 and 2 at 3.32 Å) and 2 La at 3.95 Å", "Pt1": "6 Au (2 at 2.83 and 4 at 2.89 Å) and 3 La (1 at 2.94 and 2 at 3.00 Å)", "Pt2": "1 Pt at 2.73 Å, 2 Au at 2.84 and 2.86 Å and 6 La (2 at 3.01, 2 at 3.12 and 2 at 3.19 Å)", "Au1": "4 Pt (2 at 2.83 and 2 at 2.84 Å) and 6 La (4 at 3.31 and 2 at 3.43 Å)", "Au2": "3 Pt (1 at 2.86 and 2 at 2.89 Å), 1 Au at 3.08 Å and 6 La (2 at 3.23, 2 at 3.32 and 2 at 3.36 Å)"}, "lowest_mixture_of_other_formulas": [{"formula": "La4Pt3Au5", "space_group": "Pm", "share_of_atoms": 0.8, "formation_energy_eV_per_atom": -1.0, "structure_is_by_analogy": true}, {"formula": "La7Pt16", "space_group": "I-42m", "share_of_atoms": 0.153, "formation_energy_eV_per_atom": -1.148, "structure_is_by_analogy": true}, {"formula": "La3Pt4", "space_group": "R-3", "share_of_atoms": 0.047, "formation_energy_eV_per_atom": -1.23, "structure_is_from": "the Materials Project"}], "energy_above_that_mixture_meV_per_atom": 16}, "structure": {"cell": {"a": 13.365, "b": 3.955, "c": 7.761}, "sites": [["La", "2e", 0.25, 0, 0.1839], ["La", "4i", 0.0553, 0, 0.7542], ["Pt", "2e", 0.25, 0, 0.5624], ["Pt", "4j", 0.0937, 0.5, 0.0703], ["Au", "2f", 0.25, 0.5, 0.8226], ["Au", "4j", 0.1096, 0.5, 0.438]], "relaxed_in": "r²SCAN", "before_relaxation": {"source": "a calculated one from the Alexandria database", "space_group": "Pmma", "cell": {"a": 13.425, "b": 3.938, "c": 7.86}, "sites": [["La", "2e", 0.25, 0, 0.1891], ["La", "4i", 0.0554, 0, 0.757], ["Pt", "2e", 0.25, 0, 0.5655], ["Pt", "4j", 0.0935, 0.5, 0.0731], ["Au", "2f", 0.25, 0.5, 0.8272], ["Au", "4j", 0.1083, 0.5, 0.4392]]}}, "notes_on_the_results": {"notes": ["The crystal lies 23 meV per atom above another structure of this formula, one from our own calculations in space group Pnma. That structure has a formation energy of −1.041 eV per atom and 22.6 Å³ per atom, and is listed with 12 atoms in its primitive cell. On its own mesh of k-points, that structure's gap is zero in r²SCAN.", "The relaxed crystal is itself among the listed phases, one from Alexandria.", "No lower state came from starting with parallel or opposed spins."]}, "run_times": {"relaxation_and_ground_state": ["The learned potential PET-MAD, first guess at the structure, which DFT may not use (18 atoms): 11 s on 4 vCPUs (AMD EPYC).", "Our DFT code, r²SCAN single point, 12 runs: from 18 s to 2.5 min (both of those: 18 atoms, 84 k-points, spin-polarised, light settings) on 4 vCPUs, summing to 13 min.", "Our DFT code, r²SCAN single point (36 atoms, 48 k-points, spin-polarised, light settings): 43 s on 16 vCPUs (AMD EPYC).", "Our DFT code, r²SCAN relaxation (18 atoms, 120 k-points, 5 steps): 20 s on 16 vCPUs (AMD EPYC).", "Our DFT code, r²SCAN single point with band energies (18 atoms, 112 k-points, bands at 124 k-points): 88 s on 4 vCPUs (AMD EPYC 9R45).", "Our DFT code, r²SCAN single point with density of states (18 atoms, 48 k-points, 384-point k-mesh for the density of states): 24 s on 4 vCPUs (AMD EPYC 9R05).", "Our DFT code, r²SCAN+SOC single point with density of states (18 atoms, 48 k-points, 384-point k-mesh for the density of states): 82 s on 16 vCPUs (AMD EPYC).", "Together these used 98 vCPU-minutes."]}}